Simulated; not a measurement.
{"formula": "FePt3", "space_group": "Pm-3m", "property": "relaxed structure and ground state", "method": {"name": "r²SCAN+rVV10", "program": "dft", "spin_orbit_shift_from": {"band gap": "r²SCAN+rVV10+SOC", "formation energy": "r²SCAN+rVV10+SOC"}, "in_general": "The crystal is relaxed with density functional theory in a plane-wave PAW code, using r²SCAN+rVV10, with spin. That is r²SCAN, a meta-GGA functional, with the nonlocal rVV10 term for dispersion forces. DFT starts from a learned potential's guess (PET-MAD or PET-OMat) where that lies near the starting structure, and from the starting structure too where the guess goes far. A few collinear magnetic orders are tried wherever a moment survives, and the relaxation keeps the starting symmetry unless such an order lowers it. All this is at 0 K, for perfectly ordered crystals, without zero-point energy, spin–orbit coupling or a Hubbard U.", "caveats": ["In our tests, without rVV10, r²SCAN made most magnetic metals' net moments too large, a few by over half. A weak moment can be several times too large, and even a large one may not be real.", "r²SCAN puts the magnetic metals Cr, Fe and Co too low in energy beside many of their compounds, so one that has been made can seem unstable, most of all where that element is among its competing phases. In our tests, the formation energies of CoSb, Co₂P, Zr₂Co, HfCo₂, FeGe, FeSi and Cr₃Si lay about 0.1 to 0.2 eV per atom above measured ones, but those of Pt's alloys with Cr or Fe (CrPt₃, FePt, FePt₃ and Fe₃Pt) lay about as far below."]}, "notes": ["r²SCAN puts the magnetic metals Cr, Fe and Co too low in energy beside many of their compounds, so one that has been made can seem unstable, most of all where that element is among its competing phases. In our tests, the formation energies of CoSb, Co₂P, Zr₂Co, HfCo₂, FeGe, FeSi and Cr₃Si lay about 0.1 to 0.2 eV per atom above measured ones, but those of Pt's alloys with Cr or Fe (CrPt₃, FePt, FePt₃ and Fe₃Pt) lay about as far below.", "In our tests, without rVV10, r²SCAN made most magnetic metals' net moments too large, a few by over half. A weak moment can be several times too large, and even a large one may not be real."], "caution": "Some of these results are doubtful; see the notes after them.", "values": {"volume_Å3_per_atom": 14.49, "density_g_per_cm3": 18.37, "formation_energy_eV_per_atom": -0.294, "cohesive_energy_eV_per_atom": 6.12, "band_gap_eV": 0.0, "formation_energy_with_spin_orbit_eV_per_atom": -0.275, "band_gap_with_spin_orbit_eV": 0.0, "magnetic_order": "antiferromagnetic", "net_spin_moment_μB_per_formula_unit": 0.0, "largest_atomic_spin_moment_μB": 3.6}, "structure": {"cell": {"a": 3.87}, "sites": [["Fe", "1a", 0, 0, 0], ["Pt", "3c", 0, 0.5, 0.5]], "relaxed_in": "r²SCAN+rVV10", "starting_structure": "a measured one from the Crystallography Open Database", "before_relaxation": {"space_group": "Pm-3m", "cell": {"a": 3.864}, "sites": [["Fe", "1a", 0, 0, 0], ["Pt", "3c", 0, 0.5, 0.5]]}}, "measured": ["Measured at an unlisted temperature: a = 3.864 Å (The Canadian Mineralogist 13, 117, 1975; COD 9013737). The relaxed volume is 0.5% larger."], "notes_on_the_results": {"notes": ["Relaxed FePt₃: space group Pm-3m, 4 atoms in the primitive cell, 14.49 Å³ per atom, 18.37 g/cm³", "Neighbours: Fe has 12 Pt at 2.74 Å [cuboctahedron]. Pt has 4 Fe at 2.74 Å and 8 Pt at 2.74 Å [cuboctahedron]. The shortest Fe–Fe distance is 3.87 Å.", "Formation energy: −0.294 eV per atom, from ferromagnetic bcc Fe (space group Im-3m) and fcc Pt (space group Fm-3m).", "Cohesive energy: 6.12 eV per atom, from free atoms. The elements' own are Fe 4.92, Pt 6.12. The calculated values leave out spin–orbit coupling.", "Magnetism: antiferromagnetic, with no net moment. Spins are opposed in 1/3 of the Fe–Fe pairs at 3.87 Å and in 2/3 at 5.47 Å. The spins form alternating (100) layers, 3.9 Å apart. The moments within atomic spheres, whose radii are about 0.4 of each atom's shortest bond and so grow with it, are Fe ±3.60; Pt ±0.16 and 0.00 μB.", "This is the lowest state found from seven collinear starts. On the structure relaxed from parallel spins, rougher runs with fewer k-points give the states these energies in meV per Fe, by the share of Fe–Fe pairs that are opposed: half at 3.88 Å, −40; 2/3 at 3.88 Å, −36; this order (1/3 at 3.88 Å), −35; parallel, 0; all at 3.88 Å, +36. With each relaxed and with the full k-points, this state lies 41 meV per Fe below parallel spins. The order that is lowest in the list ends 4.8 meV per Fe above this one. The list leaves out the state without moments, which lies at +2098.", "By our own fit to the orders' energies, the couplings compete. So a non-collinear order, which this search leaves out, may be lower.", "This order strains the crystal by up to 0.8%, which is averaged out in the structure above.", "Band gap (r²SCAN+rVV10): none, so it is a metal. The density of states at the Fermi level, averaged over about 0.1 eV, is 0.72 per eV per atom.", "In r²SCAN+rVV10 it is a metal with spin–orbit coupling and without it. The coupling raises the density of states at the Fermi level by 0.03 per eV per atom, to 0.75.", "Spin moments in μB with the coupling (and without it, on the same k-mesh), started from the ground state's own along c: Fe 3.58 (3.60), Pt 0.00 to 0.15 (0.00 to 0.15). Orbital moments aren't counted.", "In r²SCAN+rVV10 the coupling raises the formation energy by 0.019 eV per atom, to −0.275."], "on_the_method": {"caveats": ["By our own fit to the orders' energies, the couplings compete. So a non-collinear order, which this search leaves out, may be lower."]}}, "run_times": {"this_calculation": ["r²SCAN+rVV10 single point, 10 runs: from 5 s (4 atoms, 256 k-points, spin-polarised) to 19 s (8 atoms, 432 k-points, spin-polarised, light settings) on 4 vCPUs, summing to 79 s.", "r²SCAN+rVV10 single point, 3 runs (spin-polarised): from 49 s (8 atoms, 1,728 k-points) to 60 s (16 atoms, 256 k-points, light settings) on 16 vCPUs, summing to 2.8 min.", "r²SCAN+rVV10 relaxation (4 atoms, 686 k-points, spin-polarised, 5 steps): 8 s on 4 vCPUs (AMD EPYC).", "r²SCAN+rVV10 relaxation, 4 runs (spin-polarised): from 15 s (4 atoms, 3,456 k-points, 5 steps) to 1.8 min (16 atoms, 864 k-points, 4 steps) on 16 vCPUs (AMD EPYC), summing to 2.8 min.", "r²SCAN+rVV10 single point (4 atoms, 9×9×9 k-mesh, spin-polarised, light settings): 6 s on 4 vCPUs (AMD EPYC).", "r²SCAN+rVV10 single point with band energies (8 atoms, 1,728 k-points, bands at 175 k-points, spin-polarised): 25 s on 16 vCPUs (AMD EPYC).", "r²SCAN+rVV10 single point with density of states (8 atoms, 216 k-points, 1,728-point k-mesh for the density of states, spin-polarised): 37 s on 16 vCPUs (Intel Xeon).", "r²SCAN+rVV10+SOC single point with density of states (8 atoms, 216 k-points, 1,728-point k-mesh for the density of states): 5.5 min on 16 vCPUs (Intel Xeon).", "Together these used 3.3 vCPU-hours."]}}